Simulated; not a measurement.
{"formula": "SrLaSe2F", "space_group": "P4/nmm", "property": "band gap under pressure", "method": {"name": "r²SCAN+rVV10, from cells of slightly less and more volume with the shape and atoms relaxed, at 0 K", "program": "dft", "known_error": "In our tests of r²SCAN on nine mostly stiff crystals without moments, the gap's dE/d ln V was on average 1.0 eV from the measured one and its dE/dP 7 meV per GPa, though a soft crystal's error per GPa can be many times that."}, "caution": "Some of these results are doubtful; see the notes after them.", "structure": {"origin_choice": 2, "cell": {"a": 4.239, "c": 14.615}, "sites": [["Sr", "2c", 0.25, 0.25, 0.0904], ["La", "2c", 0.25, 0.25, 0.6293], ["Se", "2c", 0.25, 0.25, 0.4068], ["Se", "2c", 0.25, 0.25, 0.8158], ["F", "2a", 0.75, 0.25, 0]], "relaxed_in": "r²SCAN+rVV10", "starting_structure": "a calculated one from the Alexandria database"}, "values": {"gap_slope_with_pressure_meV_per_GPa": -49.4, "gap_slope_with_log_volume_eV": 2.69, "least_direct_gap_slope_with_log_volume_eV": 2.68, "hydrostatic_bulk_modulus_GPa": 54.3}, "ground_state": {"method": "r²SCAN+rVV10", "program": "dft", "energy_above_hull_meV_per_atom": 133, "band_gap_eV": 0.4, "magnetic_order": "none"}, "notes_on_the_results": {"notes": ["With 1% less and more volume (steps of 0.01 in ln V), and the shape and atoms relaxed, the pressure changes by +0.55 and −0.53 GPa, which is a bulk modulus of 54.3 GPa. Each 1% of volume changes a by 0.27% and c by 0.45%.", "The r²SCAN+rVV10 gap changes by −27 meV when squeezed and by +27 meV when stretched, so dE/d ln V is 2.69 eV and dE/dP is −49.4 meV per GPa.", "The gap stays direct, so the least direct gap has nearly the same slope.", "In this method a strain lowers the structure's energy, so it is mechanically unstable, and these results are for it with its symmetry kept.", "The remaining notes are on the crystal's structure and ground state.", "In r²SCAN+rVV10, a gap as narrow as this crystal's is often half the real one, or less."]}, "run_times": {"this_property": ["r²SCAN+rVV10 relaxation in a fixed cell, 5 runs (10 atoms, 243 k-points): from 6 s (1 step) to 15 s (5 steps) on 16 vCPUs (AMD EPYC), summing to 54 s.", "r²SCAN+rVV10 single point with band energies, 3 runs (10 atoms): from 15 s (100 k-points, bands at 28 k-points) to 18 s (128 k-points, bands at 30 k-points) on 4 vCPUs (Intel Xeon), summing to 50 s.", "Together these used 18 vCPU-minutes."]}}